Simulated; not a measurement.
{"formula": "V12MoSi3", "space_group": "Pmmm", "property": "Bader charges", "method": {"name": "r²SCAN, with Bader's analysis of the density", "program": "our DFT code", "known_error": "In our tests on over 100 crystals, our DFT code's and VASP's mean charges of an element differed by 0.01 e in the median, and by about 0.3 e at most, in perchlorates, where our DFT code's match a calculation with all the electrons."}, "notes": ["Sites are numbered by element in the order of the structure's list, and are given only where an element's atoms differ by 0.05 e or more.", "A Bader charge is not an oxidation state: in a salt it's usually smaller, and in an alloy it also counts how the atoms share the space.", "Our own script averages the atoms' charges, and gives any maximum of the density on a bond between two like atoms of a non-metal or metalloid to those atoms.", "Electrons between the atoms, as in an electride, count as an atom's unless the density has a maximum there."], "structure": {"cell": {"a": 4.68, "b": 4.741, "c": 9.423}, "sites": [["V", "2i", 0.2491, 0, 0], ["V", "2j", 0.2561, 0, 0.5], ["V", "2r", 0, 0.5, 0.1272], ["V", "2r", 0, 0.5, 0.3735], ["V", "4v", 0.5, 0.2513, 0.2549], ["Mo", "1f", 0.5, 0.5, 0], ["Si", "1h", 0.5, 0.5, 0.5], ["Si", "2q", 0, 0, 0.2524]], "relaxed_in": "r²SCAN", "starting_structure": "a calculated one, made by putting other elements into a structure from the Materials Project or the Crystallography Open Database and relaxing it with the learned potential PET-OMat"}, "values": {"mean_charges_e": {"V": 0.48, "Mo": -1.37, "Si": -1.46}, "charges_of_unlike_sites_e": {"V1": 0.45, "V2": 0.51, "V3": 0.47, "V4": 0.47, "V5": 0.49}, "mean_basin_volumes_Å3": {"V": 11.3, "Mo": 19.6, "Si": 17.8}}, "ground_state": {"method": "r²SCAN", "program": "our DFT code", "energy_above_hull_meV_per_atom": 25, "magnetic_order": "none"}, "run_times": {"this_property": ["Our DFT code, r²SCAN single point with Bader charges (16 atoms, 448 k-points): 25 s on 16 vCPUs (AMD EPYC)."]}}